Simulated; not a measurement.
{"film": "amorphous In–Ga oxide (In:Ga = 1:2)", "defect": "one H in an oxygen vacancy", "method": "Plane-wave PAW DFT in VASP 6.6.1, with the potentials In_d, Ga_d_GW, Zn, O and H, at 450 eV, in a periodic amorphous cell of about 72 metal atoms, made self-consistent at the one k-point (¼, ¼, ¼). Each run begins with a rough one in PBEsol, which in a charged cell gives a BRMIX warning, as it starts from neutral atoms. Every run is a single point at a structure that r²SCAN relaxed in our DFT code, in a cell that a learned potential had quenched. A defect's structure is a minimum from a search about one site. It needn't be the lowest there, nor its charge the stable one. The cell has one defect for about 100 O, and a uniform background cancels any charge. Its O are matched to the perfect film's by the least movement, which also names any vacant site, and a distance from the defect is from the nearest of that site and its H. r²SCAN and LAK are meta-GGAs, and HSE06 is a screened hybrid. A hyperfine coupling, as ESR or ENDOR sees it, is between the cell's one unpaired electron and a nucleus, with the atoms at rest, scalar relativity and no spin–orbit coupling. It has an isotropic (Fermi contact) part and a dipolar one, and its principal values include both. The core's polarisation is included for O, and left out for the metals. The nuclear g-factors are 5.586 for ¹H, −0.758 for ¹⁷O, 1.231 for ¹¹⁵In, 1.344 for ⁶⁹Ga and 0.350 for ⁶⁷Zn, from PySCF's table. An atom's spin is that within its own sphere, so the atoms' spins add up to less than one, and H's small sphere holds only about 37% of a neutral H atom's. The spread is the share of the atoms over which the spin lies, by the participation ratio of their spins' sizes. The pattern's standard deviation is that in field of all the ESR lines together, resolved splittings included, from the couplings of all the cell's In, Ga and H, taken as those isotopes, over all directions, at a g of 2 and in a much greater field. It isn't one line's width, and where one nucleus gives most of it, ESR may see separate lines. In, Ga and Zn count as bonded to O within 2.65, 2.35 and 2.5 Å, and to H within 2.45, 2.2 and 2.25, and H to O within 1.3.", "film's_making": "The film is modelled by 8 cubic, periodic and stoichiometric cells of 180 atoms, with no surface and no hydrogen of their own. A learned potential cooled each from a melt, at 10 K/ps from 1,900 to 700 K, at no pressure. r²SCAN relaxed the cells to zero pressure, though a cube keeps a shear stress of about 1 GPa, and aged them: it put a vacancy (neutral, and +2) or a proton at each O, or a hydride beside each metal atom, relaxed, undid that and relaxed again, and kept any form that was over 0.04 eV lower with no O–O or metal–metal bond. A wider search can still find lower ones. A sputtered or ALD film isn't made so, and its structure may differ.", "known_errors": "Such a form is almost never the stable one, and many sites have none. Of about 2,100, 99% lay over the mean of the two neighbouring charges in HSE06, and a neutral H atom by 1.7 to 3.2 eV. In eight small radicals in r²SCAN, each element's largest principal values were on average within 3% of those of PySCF with all electrons. In another, whose spin lies in a p orbital of O, r²SCAN's isotropic part there was 50% too large, and HSE06's 4%. At a Zn with spin in its d shell, the core's term that is left out can exceed the isotropic coupling. In six defects' cells in r²SCAN, four k-points moved the largest isotropic coupling by at most 3%, though in three the gap closed, so a larger cell, which wasn't tried, might not hold the electron so. LAK's and HSE06's values are at r²SCAN's structure, and would differ at their own. No second code has repeated a film.", "lab_check": "Against the largest principal values at ten nuclei, of interstitial Zn in ZnSe, H in CaF₂, muonium in MgO and the radicals ZnH, GaO and InO, HSE06's median miss was 5%, with eight within 30%, which passes our bars of 15% and three quarters. r²SCAN's was 5%, and LAK's 6%. But the only Ga and In among them, in GaO and InO, were 46 and 68% too small in HSE06, 30 and 44% in r²SCAN, and 10 and 12% in LAK. We found no measured coupling of a vacancy, or in a film.", "series": "Hyperfine couplings: single H atoms in oxygen vacancies in amorphous In–Ga oxide (In:Ga = 1:2)", "cell": {"name": "cell 1, site 165", "atoms_with_no_defect": "In24 Ga48 O108", "side_Å": 13.02, "film's_density_g/cm³": 5.82}, "charge": "0", "hydrogen_is": "H on metal", "metals_about_the_vacant_site_in_the_perfect_film": "InGa2", "atoms_within_4_Å_of_the_defect_or_described_below,_by_their_numbers_in_this_cell,_xyz_in_Å": "the vacant site: -0.08 0.34 -0.31; H 179: 0.00 0.00 0.00; Ga 36: -1.13 -0.68 0.86; Ga 59: 0.03 2.13 0.01; In 17: -0.25 0.64 -2.76; O 97: 0.71 1.83 1.68; O 100: -2.41 -1.29 -0.40; O 147: -2.09 0.70 1.71; O 163: 1.21 -1.11 2.34; O 109: -1.83 2.72 -0.33; O 129: -0.45 -1.44 -2.64; O 102: 2.95 0.22 -0.20; O 156: 1.87 -2.35 -0.16; In 1: 2.38 0.52 1.85; O 120: -1.39 -1.96 2.13; O 141: 2.04 0.09 -2.72; Ga 34: 2.69 -1.23 -1.54; O 142: -2.38 0.73 -2.94; O 76: 1.12 3.64 -0.21; Ga 40: -3.14 2.00 0.88; Ga 30: 0.82 -3.44 -1.30; Ga 32: -1.91 -2.48 -2.11; Ga 70: 1.96 -2.75 1.68; O 103: -1.01 -3.57 -0.88; O 84: 0.05 2.61 -3.42; In 23: -1.20 3.33 -5.23", "electrons": "one more than O²⁻, OH⁻, H⁻ and H₂ need", "spin's_spread": {"r²SCAN": 0.041, "LAK": 0.041, "HSE06": 0.039}, "atom_with_the_most_spin_in_its_sphere": {"r²SCAN": "Ga 59", "LAK": "Ga 59", "HSE06": "Ga 59"}, "nuclei,_which_are_any_H_and_the_atoms_with_the_most_spin_or_contact_density": [{"nucleus": "¹H of atom 179", "neighbours_(and_how_many_O_each_metal_has)": "Ga at 1.58 Å (3 O), Ga at 2.13 Å (3 O); nearest O at 2.58 and 2.76 Å", "spin_in_s,_p_and_d": {"r²SCAN": "0.015 0.004 0.000", "LAK": "0.012 0.004 0.000", "HSE06": "0.014 0.004 0.000"}, "isotropic_coupling_MHz": {"r²SCAN": 61.4, "LAK": 48.8, "HSE06": 54.7}, "principal_values_MHz": {"r²SCAN": [52.1, 52.8, 79.3], "LAK": [39.2, 39.8, 67.5], "HSE06": [45.1, 45.7, 73.5]}}, {"nucleus": "⁶⁹Ga of atom 59", "neighbours": "O at 1.82, 1.88 and 1.98 Å; H at 2.13 Å; nearest metal Ga at 3.06 Å", "from_the_defect_Å": 1.82, "in_the_perfect_film": "O at 1.88, 1.88, 1.91, 1.96 and 2.07 Å; nearest metal Ga at 2.97 Å", "moved_from_there_Å": 0.08, "spin_in_s,_p_and_d": {"r²SCAN": "0.116 0.092 0.005", "LAK": "0.119 0.094 0.004", "HSE06": "0.117 0.093 0.008"}, "isotropic_coupling_MHz": {"r²SCAN": 2279, "LAK": 2361, "HSE06": 2284}, "principal_values_MHz": {"r²SCAN": [2219, 2220, 2397], "LAK": [2296, 2297, 2490], "HSE06": [2223, 2224, 2405]}}, {"nucleus": "⁶⁹Ga of atom 36", "neighbours": "O at 1.82, 1.89 and 1.89 Å; H at 1.58 Å; nearest metal In at 2.87 Å", "from_the_defect_Å": 1.58, "in_the_perfect_film": "O at 1.84, 1.84, 1.86 and 1.87 Å; nearest metal In at 2.88 Å", "moved_from_there_Å": 0.16, "spin_in_s,_p_and_d": {"r²SCAN": "0.034 0.036 0.002", "LAK": "0.035 0.037 0.002", "HSE06": "0.034 0.036 0.002"}, "isotropic_coupling_MHz": {"r²SCAN": 657, "LAK": 671, "HSE06": 646}, "principal_values_MHz": {"r²SCAN": [633, 634, 703], "LAK": [647, 648, 718], "HSE06": [622, 623, 691]}}, {"nucleus": "¹¹⁵In of atom 17", "neighbours": "O at 2.09, 2.10, 2.14, 2.26 and 2.35 Å; nearest metal Ga at 3.08 Å", "from_the_defect_Å": 2.47, "in_the_perfect_film": "O at 2.12, 2.14, 2.15, 2.17, 2.27 and 2.28 Å; nearest metal Ga at 3.12 Å", "moved_from_there_Å": 0.42, "spin_in_s,_p_and_d": {"r²SCAN": "0.022 0.029 0.010", "LAK": "0.020 0.030 0.010", "HSE06": "0.025 0.030 0.011"}, "isotropic_coupling_MHz": {"r²SCAN": 632, "LAK": 550, "HSE06": 679}, "principal_values_MHz": {"r²SCAN": [595, 598, 705], "LAK": [510, 512, 627], "HSE06": [639, 641, 758]}}, {"nucleus": "¹⁷O of atom 84", "neighbours_(and_how_many_O_each_metal_has)": "In at 2.06 Å (6 O), In at 2.10 Å (5 O), In at 2.31 Å (6 O)", "from_the_defect_Å": 3.85, "in_the_perfect_film": "Ga at 2.07 Å (5 O), In at 2.08 Å (6 O), Ga at 2.13 Å (5 O), In at 2.14 Å (6 O)", "moved_from_there_Å": 1.38, "spin_in_s,_p_and_d": {"r²SCAN": "0.005 0.055 0.000", "LAK": "0.005 0.057 0.000", "HSE06": "0.005 0.053 0.000"}, "isotropic_coupling_MHz": {"r²SCAN": -44.5, "LAK": -45.0, "HSE06": -45.1}, "principal_values_MHz": {"r²SCAN": [-33.6, -33.7, -66.2], "LAK": [-34.6, -34.8, -65.7], "HSE06": [-34.1, -34.3, -66.8]}}, {"nucleus": "¹⁷O of atom 76", "neighbours_(and_how_many_O_each_metal_has)": "Ga at 1.88 Å (3 O), Ga at 1.96 Å (5 O), Ga at 2.13 Å (6 O), In at 2.30 Å (6 O)", "from_the_defect_Å": 3.51, "in_the_perfect_film": "Ga at 1.91 Å (5 O), Ga at 1.91 Å (5 O), Ga at 2.01 Å (6 O), In at 2.36 Å (6 O)", "moved_from_there_Å": 0.2, "spin_in_s,_p_and_d": {"r²SCAN": "0.006 0.047 0.000", "LAK": "0.006 0.050 0.000", "HSE06": "0.006 0.045 0.000"}, "isotropic_coupling_MHz": {"r²SCAN": -52.5, "LAK": -53.8, "HSE06": -51.6}, "principal_values_MHz": {"r²SCAN": [-42.7, -43.1, -71.7], "LAK": [-44.3, -44.5, -72.7], "HSE06": [-41.9, -42.3, -70.7]}}, {"nucleus": "¹¹⁵In of atom 23", "neighbours": "O at 2.13, 2.13, 2.14, 2.20, 2.21 and 2.31 Å; nearest metal Ga at 3.00 Å", "from_the_defect_Å": 5.85, "in_the_perfect_film": "O at 2.04, 2.11, 2.17, 2.18 and 2.24 Å; nearest metal Ga at 2.99 Å", "moved_from_there_Å": 1.28, "spin_in_s,_p_and_d": {"r²SCAN": "0.002 0.002 0.001", "LAK": "0.002 0.002 0.001", "HSE06": "0.002 0.002 0.001"}, "isotropic_coupling_MHz": {"r²SCAN": 67.6, "LAK": 55.6, "HSE06": 57.5}, "principal_values_MHz": {"r²SCAN": [64.5, 65.0, 73.2], "LAK": [52.4, 52.9, 61.3], "HSE06": [54.5, 54.9, 63.1]}}], "ESR_pattern's_standard_deviation_mT": {"whole": {"r²SCAN": 115.2, "LAK": 113.5, "HSE06": 118.0}, "without_the_nucleus_that_adds_most": {"r²SCAN": 70.6, "LAK": 63.1, "HSE06": 74.8}}, "run_times": ["r²SCAN single point with spin, and hyperfine couplings, in VASP (180 atoms): 1,303 s on 16 vCPUs (Intel Xeon).", "LAK single point with spin, and hyperfine couplings, in VASP (180 atoms): 2,177 s on 16 vCPUs (Intel Xeon).", "HSE06 single point with spin, and hyperfine couplings, in VASP (180 atoms): 3,946 s on 32 vCPUs (Intel Xeon)."]}